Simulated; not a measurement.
{"formula": "Gd3ReO8", "space_group": "P2_1/c", "property": "Mössbauer parameters", "of": {"nucleus": "155Gd"}, "method": {"name": "r²SCAN", "program": "dft", "known_error": "In our tests its isomer shifts missed 17 measured ones by 0.02 mm/s on average, of a range of 0.7."}, "notes": ["The parameters are for atoms at rest. Velocities are for the γ ray of 86.5 keV. The coupling is eQVzz, for the ground level's tabulated quadrupole moment Q of +1270 mb (Stone, IAEA, INDC(NDS)-0833, 2021). A site's number counts its element's sites in the structure's order.", "The isomer shift is against a source in SmPd₃, from the density at the nucleus by a straight line that is fitted to the measured shifts of 17 sites. Thirteen of those sites are in closely related silicides, and none is in an oxide. In our tests on three metals, Vzz was 0.4 to 1.6 times the measured one.", "Spin–orbit coupling is left out, which can move the gradients at and beside Gd and Re. In our tests it moved some heavy elements' by next to nothing, and Bi's in Bi₂Se₃ by over half.", "The gradients are those of the magnetic state, whose order, uneven filling of the orbitals or slight distortion can give a site a gradient or an asymmetry that the structure's symmetry forbids.", "The remaining notes are on the crystal's structure and ground state.", "The gap in r²SCAN is typically 20 to 30% too narrow, by our tests.", "r²SCAN can choose the wrong magnetic order, or give one to a crystal that really has none."], "caution": "The crystal's structure or ground state is in some doubt; see the notes after the results.", "values": {"sites": {"Gd1": {"isomer_shift_mm_per_s": 0.58, "quadrupole_coupling_mm_per_s": 5.42, "Vzz_1e21_V_per_m2": 12.3, "asymmetry": 0.35, "Vzz_axis": "at 56° to its shortest bond (to O)"}, "Gd2": {"isomer_shift_mm_per_s": 0.55, "quadrupole_coupling_mm_per_s": -8.86, "Vzz_1e21_V_per_m2": -20.1, "asymmetry": 0.26, "Vzz_axis": "at 35° to its shortest bond (to O)"}, "Gd3": {"isomer_shift_mm_per_s": 0.55, "quadrupole_coupling_mm_per_s": -10.06, "Vzz_1e21_V_per_m2": -22.9, "asymmetry": 0.51, "Vzz_axis": "at 19° to its shortest bond (to O)"}}, "mean_isomer_shift_mm_per_s": 0.56}, "structure": {"cell": {"a": 7.292, "b": 6.059, "c": 14.582, "beta": 111.15}, "sites": [["Gd", "4e", 0.0962, 0.2412, 0.2012], ["Gd", "4e", 0.1611, 0.2016, 0.4455], ["Gd", "4e", 0.3939, 0.6892, 0.3334], ["Re", "4e", 0.3211, 0.7452, 0.0903], ["O", "4e", 0.0892, 0.6966, 0.9815], ["O", "4e", 0.1468, 0.0279, 0.8413], ["O", "4e", 0.1688, 0.6505, 0.1693], ["O", "4e", 0.1867, 0.528, 0.827], ["O", "4e", 0.2497, 0.0417, 0.0957], ["O", "4e", 0.3771, 0.051, 0.5895], ["O", "4e", 0.4699, 0.2047, 0.7885], ["O", "4e", 0.4748, 0.699, 0.5205]], "relaxed_in": "r²SCAN", "starting_structure": "a measured one from the Crystallography Open Database"}, "ground_state": {"method": "r²SCAN", "program": "dft", "energy_above_hull_meV_per_atom": 0, "magnetic_order": "antiferromagnetic", "kind_of_order_is_decided_in_this_method": false}, "notes_on_the_results": {"notes": ["No hyperfine field is given, since in our tests at Eu and Gd its contact part was 3 to 8 times the whole measured field.", "The remaining notes are on the crystal's structure and ground state.", "Learned potentials relaxed some other structures of this formula and put them higher, and DFT didn't calculate them, so one may still be lower.", "The magnetic order is undecided, since the lowest states are too close to rank with confidence."]}, "run_times": {"this_property": ["r²SCAN single point with electric field gradients (48 atoms, 60 k-points, spin-polarised): 2.9 min on 16 vCPUs (AMD EPYC)."]}}